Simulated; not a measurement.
{"formula": "C4H20MnN4Te2", "space_group": "C2/c", "property": "effective masses", "method": {"name": "r²SCAN+rVV10 without spin–orbit coupling or phonons, as the bare bands' conductivity masses, averaged over each edge's carriers at 300 K", "program": "The DFT code and BoltzTraP2 26.3.1", "known_error": "We have no test on magnets or on bands as narrow as its electrons' and holes', whose masses depend strongly on the functional, and whose real carriers often hop as small polarons."}, "notes": ["A carrier's mass is the harmonic mean over directions.", "The distance to the next band is the least at one k-point, among the states within 0.1 eV of the edge.", "Spin–orbit coupling on its heavy atoms can change the masses markedly.", "The moments are held in their order, which a real crystal may have lost at 300 K. Another order, even of nearly the same energy, can halve or double a heavy mass.", "Coordinates of k are in the reciprocal axes of the conventional cell.", "The remaining notes are on the crystal's structure and ground state.", "Without a U, the gap in r²SCAN+rVV10 of a compound with moments on an open d shell can be several times too narrow.", "r²SCAN+rVV10 can choose the wrong magnetic order, or give one to a crystal that really has none."], "values": {"electron_mass_mₑ": 6.7, "electron_masses_by_direction_mₑ": {"at 5° from c": 4.7, "along b": 5.0, "at 5° from the normal to the bc plane": 30}, "electron_density_of_states_mass_mₑ": 6.8, "effective_density_of_conduction_states_at_300_K_per_cm3": 4.5e+20, "conduction_bottom_at": "near k = (0.56, 0.04, −0.5)", "distance_to_the_next_conduction_band_of_its_spin_eV": 0.0, "hole_mass_mₑ": 6.1, "hole_masses_by_direction_mₑ": {"at 7° from c": 3.2, "at 7° from the normal to the bc plane": 8.9, "along b": 15}, "hole_density_of_states_mass_mₑ": 4.9, "effective_density_of_valence_states_at_300_K_per_cm3": 2.7e+20, "valence_top_at": "zone-boundary point k = (0.5, 0.5, −0.5)", "distance_to_the_next_valence_band_of_its_spin_eV": 0.22}, "structure": {"cell": {"a": 17.486, "b": 6.2, "c": 11.919, "beta": 109.7}, "sites": [["N", "8f", 0.0644, 0.2031, 0.4008], ["N", "8f", 0.106, 0.2377, 0.0497], ["H", "8f", 0.0333, 0.3439, 0.3727], ["H", "8f", 0.0585, 0.1161, 0.3253], ["H", "8f", 0.0802, 0.3783, 0.0643], ["H", "8f", 0.1159, 0.259, 0.9706], ["H", "8f", 0.1639, 0.2978, 0.5506], ["H", "8f", 0.1714, 0.3805, 0.4118], ["H", "8f", 0.1733, 0.2064, 0.2316], ["H", "8f", 0.1859, 0.1055, 0.4559], ["H", "8f", 0.2133, 0.0625, 0.1366], ["H", "8f", 0.2265, 0.3455, 0.1504], ["Mn", "4a", 0, 0, 0], ["C", "8f", 0.1512, 0.2509, 0.4577], ["C", "8f", 0.1843, 0.2131, 0.1469], ["Te", "8f", 0.0692, 0.2737, 0.7178]], "relaxed_in": "r²SCAN+rVV10", "starting_structure": "a calculated one from the Materials Project"}, "ground_state": {"method": "r²SCAN+rVV10", "program": "dft", "energy_above_hull_meV_per_atom": 59, "magnetic_order": "antiferromagnetic"}, "run_times": {"this_property": ["r²SCAN+rVV10 single point with band energies, 6 runs (62 atoms, 72 k-points, spin-polarised): from 36 s (bands at 1 k-point) to 2.3 min (bands at 297 k-points) on 16 vCPUs (AMD EPYC), summing to 9.4 min.", "BoltzTraP2, band interpolation and Boltzmann transport (62 atoms, 8 bands, 344 irreducible k-points): 5 s on 4 vCPUs (Intel Xeon).", "Together these used 2.5 vCPU-hours."]}}